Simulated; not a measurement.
{"formula": "CsK2ZnH5", "space_group": "I4/mcm", "property": "refractive index and optical absorption", "method": {"name": "r²SCAN by independent particles, moved to HSE06's gap, without excitons, local fields, phonons or spin–orbit coupling", "program": "dft", "known_error": "In our tests on 54 crystals with direct gaps over 1.2 eV, it missed the refractive index measured below the gap by 3% on average, while Abbe numbers were about a quarter too high, and absorption near the edge was often only half the measured."}, "notes": ["The onsets share the error of HSE06's gap. In our tests on 150 semiconductors to which it gave 1 to 4 eV, HSE06 missed the measured gap by 0.3 eV on average, and was up to about 1 eV too narrow in ionic ones.", "The remaining notes are on the crystal's structure and ground state.", "The gap in r²SCAN is typically 20 to 30% too narrow, by our tests."], "structure": {"cell": {"a": 7.695, "c": 11.66}, "sites": [["Cs", "4a", 0, 0, 0.25], ["K", "8h", 0.1782, 0.6782, 0], ["Zn", "4b", 0, 0.5, 0.25], ["H", "4c", 0, 0, 0], ["H", "16l", 0.1202, 0.6202, 0.3371]], "relaxed_in": "r²SCAN", "starting_structure": "a calculated one from the Alexandria database"}, "values": {"refractive_index_at_long_wavelengths": 1.7, "electronic_permittivity": 2.9, "refractive_index_at_589_nm": 1.75, "refractive_index_at_589_nm_by_polarisation": {"across c": 1.74, "along c": 1.77}, "birefringence_at_long_wavelengths": 0.027, "birefringence_at_589_nm": 0.029, "abbe_number": 23, "onset_of_direct_absorption_at_1_per_μm_eV": 4.07, "onset_above_band_gap_eV": 0.11, "onset_of_direct_absorption_at_10_per_μm_eV": 5.16, "direct_absorption_at_589_nm_per_μm": 0, "efficiency_of_an_ideal_solar_cell_0.5_μm_thick_by_direct_absorption_percent": 0.0}, "ground_state": {"method": "r²SCAN", "program": "dft", "energy_above_hull_meV_per_atom": 14, "magnetic_order": "none"}, "notes_on_the_results": {"notes": ["Every transition is moved up by 0.63 eV, which makes the least direct gap 4.00 eV, as in HSE06. The band gap in HSE06 is 3.95 eV, and without phonons nothing is absorbed between the two.", "The transition across r²SCAN's least direct gap, at Γ, is forbidden or nearly so: its Kane energy 2|p|²/m is under 0.01 eV. The first transition at that point whose mean Kane energy is 1 eV or more lies 1.10 eV higher.", "Some polarisation reaches 1 per μm at 4.05 eV, and at 5.04 eV all of them do, a spread of 0.99 eV. By axis, it is first reached at 4.05 eV across c and 5.04 eV along c.", "Up to 11 eV, the mean ε₂, smoothed by 0.1 eV, has a peak of 4.6 at 6.5 eV."]}, "run_times": {"this_property": ["HSE06 single point with band energies (18 atoms, 16 k-points, bands at 2 k-points): 18 s on 16 vCPUs (Intel Xeon).", "r²SCAN single point with independent-particle optics (18 atoms, 75 k-points, 112 bands, k·p interpolation between the k-points): 73 s on 4 vCPUs (Intel Xeon).", "r²SCAN single point with independent-particle optics (18 atoms, 75 k-points, 1 k-point for the optics, 33 empty bands): 20 s on 4 vCPUs (Intel Xeon).", "Together these used 11 vCPU-minutes."]}}